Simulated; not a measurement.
{"formula": "YCuO2", "space_group": "R-3m", "property": "point defect", "of": {"defect": "Zr on Y's site"}, "method": {"name": "r²SCAN supercell at one k-point, searched from several starting structures in PBEsol, corrected for its size, and set against HSE06's band edges", "program": "VASP 6.6.1, with our DFT code for the band edges and the permittivity, and pydefect 0.10.1 for the correction", "known_error": "Twenty donors' levels were 0.15 eV from measured ones on average, but the seven deeper than 0.1 eV were 0.4 off and the worst 1.4; formation energies were 0.5 eV off for Schottky and Frenkel pairs, nearly all in halides, and a like calculation of neutral oxygen vacancies was 0.8 eV off."}, "notes": ["Charges from +1 to −1 were calculated, in a supercell of 64 atoms whose images lie 9.9 Å apart. There, at one mean-value k-point, away from Γ, VASP relaxed eight defect structures with PBEsol, and then, with r²SCAN, the best at each charge that the defect held. A relaxation stops, often at its first step in the second functional, once it is predicted to gain under 4 meV more in the first or 8 meV in the second, and that gain is counted. One that runs out of steps may have up to 50 meV left. The size correction (after Kumagai and Oba) uses a static permittivity of 7.7 to 11.7 by axis.", "Where Zr has a partly filled d or f shell, its levels are less sure, since r²SCAN misplaces such a shell.", "The remaining notes are on the crystal's structure and ground state.", "r²SCAN binds monovalent Cu in oxides too weakly against divalent Cu and the metal, by about 0.1 eV for each Cu atom in our test against measurement. So it makes Cu₂O unstable against CuO and Cu, though the real one is stable.", "r²SCAN puts Cu's and Ag's filled d levels too high, so such a compound's gap is typically 0.8 to 1.5 eV too narrow, and can close."], "caution": "Some of these results are doubtful; see the notes after them.", "structure": {"cell": {"a": 3.533, "c": 17}, "sites": [["Y", "3a", 0, 0, 0], ["Cu", "3b", 0, 0, 0.5], ["O", "6c", 0, 0, 0.3936]], "relaxed_in": "r²SCAN", "starting_structure": "a calculated one from the Materials Project"}, "values": {"host_band_gap_eV": 3.92, "stable_charges": [1, -1], "transition_levels": [{"charges": "+1/-1", "above_valence_band_eV": 2.86, "below_conduction_band_eV": 1.06}], "formation_energy_with_fermi_level_at_valence_band_top_eV": {"+1": -0.37, "0": 2.66, "-1": 5.35}, "formation_energy_with_fermi_level_in_mid_gap_eV": 1.59, "growth_for_these_energies": {"favours_the_defect": "most", "chemical_potentials_from_elements_at_0_K_eV": {"Zr": -8.36, "Y": -7.37}, "in_equilibrium_with": ["the phases into which the crystal would decompose, in its place", "elemental Cu", "solid CuO from the Materials Project", "solid Y₄Zr₃O₁₂ from the Materials Project"]}, "capture_of_a_carrier": {"charge_before": -1, "captures": "hole", "zero_phonon_line_eV": 2.69, "relaxation_energy_eV": 0.72, "mean_phonon_energy_meV": 53, "huang_rhys_factor": 13.6, "classical_barrier_to_nonradiative_capture_eV": 1.34, "emission_peak_if_radiative_eV": 1.97, "emission_width_at_300_K_eV": 0.53}}, "ground_state": {"method": "r²SCAN", "program": "our DFT code", "energy_above_hull_meV_per_atom": 21, "magnetic_order": "none"}, "notes_on_the_results": {"notes": ["Aligned by the mean electrostatic potential, HSE06's valence-band top lies 0.73 eV below r²SCAN's, and its conduction-band bottom 0.23 eV above r²SCAN's, whose gap is 2.95 eV with the supercell's settings. Unless it is said below, a deep level stays put while those edges move, so its depth changes by that edge's shift.", "The level (+1/−1) takes more than one electron at once (negative U), and there the charge 0 lies 0.17 eV higher.", "At a charge of +1, it has 6 O at 2.14 Å, where Y had 6 O at 2.28 Å. At a charge of −1, it has 6 O at 2.14 to 2.28 Å, where Y had 6 O at 2.28 Å, and lies 0.4 Å off the site.", "These energies put the crystal 21 meV per atom above its competing phases of other formulas, which is within the functional's error, so it is taken as level with them, which narrows the chemical potentials' range or fixes them.", "At a charge of −1 the defect can capture a hole from the valence-band top, which frees 2.69 eV. The atoms then move, by 3.1 amu^½ Å in mass-weighted distance, and give 0.72 eV to phonons, so the emission peaks at 1.97 eV. Of that relaxation, 0.19 eV is the correction for the cell's size, mostly for the ions' polarisation beyond it. The motion and its forces are only those within the cell. By the forces that set off that motion, the phonons' mean energy is 53 meV, and so the Huang–Rhys factor is 14. That makes the band 0.46 eV wide at half its height in the cold, and 0.53 eV at 300 K. The two states' parabolas cross 1.3 eV up, which is the classical barrier to capture without light. Any error in HSE06's gap passes into these energies. This capture is at the level (0/−1), 2.69 eV above the valence-band top and 1.22 eV below the conduction-band bottom. That isn't among the levels above, since the state at a charge of 0 misses being stable by 0.17 eV where it comes nearest. In that state, with one unpaired electron and 63% of the atoms' spin on three Cu and one Zr, it has 6 O at 2.12 to 2.23 Å, where Y had 6 O at 2.28 Å, and lies 0.3 Å off the site. Stiff modes rule the phonons' mean energy, so the Huang–Rhys factor is a lower bound. The hole is taken from its band's edge, though by this method it first traps itself in this crystal, by 0.17 eV, which would lower the zero-phonon line by as much. In our tests in GaN, this method's emission peaks were 0.15 to 0.9 eV too low.", "O₂ is taken as no richer than at 1000 K and 1 bar, and all else is at 0 K. With the Fermi level less than 0.37 eV above the valence-band top its energy is below zero, so it would form until it had pushed the Fermi level back.", "Only the nearest neighbours are listed, so longer bonds may be left out. HSE06 often makes so wide a gap too narrow, by a few tenths of an eV or, in the widest, by over 2 eV, so levels may lie further from one edge or both than is given, and one just inside the true gap may be missed. The edges' error also passes into the formation energies of charged states, and of those with a shallow or localised carrier.", "Another form of this crystal is 1 meV per atom lower, so this one may be unstable to a distortion that this supercell can't hold."]}, "run_times": {"this_property": ["Our DFT code, r²SCAN single point (4 atoms, 196 k-points): 4 s on 4 vCPUs (AMD EPYC).", "Our DFT code, HSE06 single point with band energies, 2 runs (4 atoms, 196 k-points): 15 s (bands at 1 k-point) and 17 s (bands at 3 k-points) on 16 vCPUs (AMD EPYC).", "Our DFT code, r²SCAN single point with band energies (4 atoms, 320 k-points, bands at 4 k-points): 4 s on 4 vCPUs (AMD EPYC).", "Our DFT code, r²SCAN DFPT Γ-point phonons, permittivity and Born charges with their ground state (4 atoms, 256 k-points, further k-points of its own for the field's response): 19 s on 4 vCPUs (AMD EPYC).", "pydefect, finite-size charge corrections, 8 runs: 3 s each on 4 vCPUs (AMD EPYC), summing to 24 s.", "Its runs, timed or not, include those on the perfect crystal, and any on an element, but not those behind its hull of competing phases."]}}